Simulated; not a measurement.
{"formula": "C14H8S2", "space_group": "P2_1/c", "property": "refractive index and optical absorption", "method": {"name": "r²SCAN+rVV10 by independent particles, moved to HSE06's gap, without excitons, local fields, phonons or spin–orbit coupling", "program": "dft", "known_error": "In our tests on three crystals of molecules or rare-gas atoms the refractive index was 6 to 9% too high, partly because their relaxed cells are denser than the measured ones."}, "notes": ["Local fields, which are strong in a molecule or a molecular ion, would lower the index most along its bonds, and can halve the birefringence.", "The onsets rest on HSE06's gap, which is too narrow in such crystals, and leave out excitons, which lower a real edge and so take back much of that error, or reverse it. In our two tests, that gap lay 0.3 and 0.4 eV above the measured edge of absorption.", "The remaining notes are on the crystal's structure and ground state.", "In a crystal of molecules, the gap in r²SCAN+rVV10 was typically 35 to 45% narrower than by G₀W₀ in our tests."], "values": {"refractive_index_at_long_wavelengths": 2.03, "electronic_permittivity": 4.14, "refractive_index_at_589_nm": 2.16, "refractive_index_at_589_nm_by_polarisation": {"at 7° from c": 1.75, "along b": 2.12, "nearly perpendicular to the bc plane": 2.53}, "birefringence_at_long_wavelengths": 0.626, "birefringence_at_589_nm": 0.774, "abbe_number": 10, "onset_of_direct_absorption_at_1_per_μm_eV": 3.38, "onset_above_band_gap_eV": 0.01, "onset_of_direct_absorption_at_10_per_μm_eV": 3.48, "direct_absorption_at_589_nm_per_μm": 0, "efficiency_of_an_ideal_solar_cell_0.5_μm_thick_by_direct_absorption_percent": 1.8}, "structure": {"cell": {"a": 11.681, "b": 5.837, "c": 7.829, "beta": 105.75}, "sites": [["C", "4e", 0.0254, 0.0958, 0.4734], ["C", "4e", 0.152, 0.0905, 0.5186], ["C", "4e", 0.1943, 0.6153, 0.1106], ["C", "4e", 0.234, 0.2464, 0.4839], ["C", "4e", 0.3154, 0.6642, 0.1686], ["C", "4e", 0.3542, 0.1961, 0.54], ["C", "4e", 0.3947, 0.5073, 0.132], ["H", "4e", 0.2032, 0.0958, 0.9134], ["H", "4e", 0.3459, 0.6784, 0.7401], ["H", "4e", 0.4177, 0.1844, 0.0114], ["H", "4e", 0.4892, 0.5444, 0.1742], ["S", "4e", 0.0802, 0.7098, 0.639]], "relaxed_in": "r²SCAN+rVV10", "starting_structure": "a measured one from the Crystallography Open Database"}, "ground_state": {"method": "r²SCAN+rVV10", "program": "dft", "energy_above_hull_meV_per_atom": 160, "magnetic_order": "none"}, "notes_on_the_results": {"notes": ["Every transition is moved up by 0.59 eV, which makes the least direct gap 3.38 eV, as in HSE06. That is also its band gap, to within 0.02 eV.", "The transition across r²SCAN+rVV10's least direct gap, at Γ, is weak: its Kane energy 2|p|²/m is 0.41 eV, as a mean over polarisations. The first transition at that point whose mean Kane energy is 1 eV or more lies 0.38 eV higher.", "Some polarisation reaches 1 per μm at 3.38 eV, and at 3.59 eV all of them do, a spread of 0.21 eV. The first polarisation lies at 21° from a and the last at 35° from c, 88° apart.", "Up to 10 eV, the mean ε₂, smoothed by 0.1 eV, has 5 peaks, of which the lowest in energy and the most prominent are 6.1 at 3.7 eV, 9.1 at 4.2 eV, 3.3 at 5.3 eV and 4.6 at 6.2 eV."]}, "run_times": {"this_property": ["HSE06 single point with band energies (48 atoms, 18 k-points, bands at 6 k-points): 24 s on 16 vCPUs (AMD EPYC).", "r²SCAN+rVV10 single point with independent-particle optics (48 atoms, 36 k-points, 18-point k-mesh for the optics, 197 bands, k·p interpolation between the k-points): 28 s on 16 vCPUs (AMD EPYC).", "r²SCAN+rVV10 single point with independent-particle optics (48 atoms, 36 k-points, 1 k-point for the optics, 69 empty bands): 20 s on 16 vCPUs (AMD EPYC).", "Together these used 19 vCPU-minutes."]}}